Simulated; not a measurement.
{"formula": "Cu2Pt3O8", "space_group": "C2/m", "property": "Bader charges", "method": {"name": "r²SCAN+U (U = 3 eV on Cu), with Bader's analysis of the density", "program": "our DFT code", "known_error": "In our tests on over 100 crystals, our DFT code's and VASP's mean charges of an element differed by 0.01 e in the median, and by about 0.3 e at most, in perchlorates, where our DFT code's match a calculation with all the electrons."}, "notes": ["Sites are numbered by element in the order of the structure's list, and are given only where an element's atoms differ by 0.05 e or more.", "A Bader charge is not an oxidation state: in a salt it's usually smaller, and in an alloy it also counts how the atoms share the space.", "Our own script averages the atoms' charges, and gives any maximum of the density on a bond between two like atoms of a non-metal or metalloid to those atoms.", "The values leave out spin–orbit coupling.", "The remaining notes are on the crystal's structure and ground state.", "In our tests on ten oxides and oxychlorides of divalent Cu, the gap in r²SCAN with a U missed measured ones by 0.4 eV on average, and was from 1.0 too narrow to 0.4 too wide.", "r²SCAN+U can choose the wrong magnetic order, or give one to a crystal that really has none.", "Where Cu is beyond divalent, the gap and the moments can be false: r²SCAN with a U gave both to LaCuO₃, whose films are paramagnetic metals (Wang et al., arXiv:2504.07369, 2025)."], "values": {"mean_charges_e": {"Cu": 1.24, "Pt": 1.61, "O": -0.91}, "charges_of_unlike_sites_e": {"Pt1": 1.55, "Pt2": 1.64, "O1": -0.85, "O2": -0.93, "O3": -0.94}, "mean_basin_volumes_Å3": {"Cu": 10.4, "Pt": 12.5, "O": 11.2}}, "structure": {"cell": {"a": 9.49, "b": 5.966, "c": 5.328, "beta": 101.09}, "sites": [["Cu", "4i", 0.2921, 0, 0.9396], ["Pt", "2a", 0, 0, 0], ["Pt", "4h", 0, 0.2525, 0.5], ["O", "4i", 0.1067, 0, 0.3627], ["O", "4i", 0.3937, 0, 0.6272], ["O", "8j", 0.1239, 0.2289, 0.8563]], "relaxed_in": "r²SCAN+U (U = 3 eV on Cu)", "starting_structure": "a calculated one from the Alexandria database"}, "ground_state": {"method": "r²SCAN+U", "program": "our DFT code", "energy_above_hull_meV_per_atom": 79, "magnetic_order": "antiferromagnetic"}, "run_times": {"this_property": ["Our DFT code, r²SCAN+U single point with Bader charges (13 atoms, 288 k-points, spin-polarised): 51 s on 16 vCPUs (AMD EPYC)."]}}